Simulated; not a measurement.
{"step": "C–H → bare C + H in a nearby bond", "site": "a dangling bond on C, backed by three Si", "place": "0.7 Å into the 4H-SiC from interface 2, the C face, (000-1), of 4H-SiC under SiO₂", "stack": "SiO₂ on the polar faces of 4H-SiC (model 3)", "series": ["H that leaves one passivated site, to end in a nearby bond (at H187, a dangling bond on C, backed by three Si) in a stack of SiO₂ on the polar faces of 4H-SiC (model 3), by the charge", "the step X–H → bare X + H in a nearby bond (X is the site's own atom), at the dangling bonds in a stack of SiO₂ on the polar faces of 4H-SiC (model 3)"], "model": "The clean cell has 280 atoms and is 11.1 × 11.1 Å in the plane. It repeats 15 Å of 4H-SiC and 12 Å of amorphous SiO₂, with no vacuum. In the plane the 4H-SiC has r²SCAN's lattice constant (a = 3.078 Å). The film is one small, fully bonded network of about 2.2 g/cm³, which stands in for the glass. Interface 1 has 11 Si–O bonds to the film, with one C adatom on a hollow between three Si (the H3 site). Interface 2 has six C–Si and three C–O bonds to the film. The cell is one of 48 networks that were annealed by switching bonds under a model of springs, with eight H atoms on chosen sorts of site. The learned potential PET-MAD relaxed the lowest, and r²SCAN chose among eight for a low energy, a clean gap, a small field in the channel and a usual density. The cell was aged until 47 anneals and pushes with PET-MAD proposed nothing that r²SCAN put 0.01 eV lower. r²SCAN then relaxed its atoms and its period. A real interface has many local structures, and this is only one.", "method": "Plane-wave PAW DFT in our DFT code, with waves that fade out about a cutoff of 510 eV and end at 561, the one k-point (¼, ¼, ¼) and 0.01 eV of Gaussian smearing. A model of springs sketched routes for this step, with its possible partners and the sides from which they meet. A learned potential followed those, and proposed 4 routes. The meta-GGA r²SCAN took a single point at each one's top, and relaxed the ends of each, with all atoms free in a fixed lattice. It ran a climbing-image nudged elastic band of five inner images on 3 of them, and the one with about the lowest top is given, with a preference for the named bonds and for low ends. The screened hybrid HSE06 then relaxed that route's ends and band again. The values in the double range-separated hybrid HISS are single points on HSE06's structures. The values in the GGA RPBE are single points on r²SCAN's structures. The periodic images of each stage's fitted dipole are removed by this study's own model of layered dielectrics. Every functional's start, top and end were solved with a search for lower electronic states. This is one step at one site of one model, and another mechanism can be lower. The energies have no vibrations, tunnelling or temperature.", "known_errors": "Against 10 measured activation energies of H₂'s reaction with dangling bonds and of the H's loss, with zero-point terms, HSE06 was 0.35 eV off on average (16% of their size). That missed our marks, but beat predicting no change between like cases. The others' mean misses were: HISS 0.36 eV (17%), r²SCAN 0.39 eV (18%). At the Si and Ge of a channel, its barriers counted from H₂ in the gas were on average 0.33 eV too low (21%), and its energies to free an H atom 0.48 eV too high (18%). Some of the measured barriers count from H₂ dissolved in the oxide, which could move that first error by 0.1 eV (6%) either way. Those are all in Si, SiGe, SiC or SiO₂, and no other material's, passivant's or step's energy was checked. In 162 cases drawn at random, a wider search from another seed found a top over 0.1 eV lower in r²SCAN for 11, by up to 1.05 eV (65% of its barrier). In 124 cases, VASP's r²SCAN barrier on the same structures differed by 0.01 eV on average (0.9%).", "notes": ["In HSE06 and r²SCAN H281 ends on C14 alone, and not midway in a bond."], "conventions": "The reaction energy is the end's less the start's. Each is this route's own local minimum, with the reactants or the products side by side, and their lowest form can lie well under it. Atoms keep their numbers in the clean stack, but for added ones and the site's own H, which follow those, and z runs across the layers. Each near atom is given in one periodic image, so a bond may cross the cell's edge. An IAO charge is an atom's charge in our DFT code's intrinsic atomic orbitals.", "bonds_in_HSE06": {"broken": ["C13–H281", "C14–Si25"], "formed": ["C14–H281"]}, "barrier_eV": {"HSE06": 3.72, "HISS": 3.99, "r²SCAN": 3.63, "RPBE": 3.5}, "reverse_barrier_eV": {"HSE06": 0.33, "HISS": 0.45, "r²SCAN": 0.3, "RPBE": 0.23}, "reaction_energy_eV": {"HSE06": 3.39, "HISS": 3.54, "r²SCAN": 3.33, "RPBE": 3.27}, "agreement_of_the_functionals": {"spread_of_the_barrier": "0.49 eV, or 13% of HSE06's barrier", "all_give_the_reaction_energy_one_sign": true}, "paths": {"HSE06": {"distance_along_it_angstrom": [0.0, 0.51, 1.0, 1.47, 1.96, 2.56, 3.1], "uncorrected_energy_eV": [0.0, 0.23, 1.0, 2.43, 3.72, 3.45, 3.39], "lengths_angstrom": {"C13–H281": [1.1, 1.1, 1.12, 1.26, 1.73, 2.22, 2.52], "C14–Si25": [1.86, 1.86, 1.87, 1.91, 1.97, 2.17, 2.31], "C14–H281": [3.27, 2.86, 2.38, 1.89, 1.37, 1.13, 1.11], "Si25–H281": [2.46, 2.25, 1.99, 1.75, 1.69, 1.79, 1.85]}}, "r²SCAN": {"distance_along_it_angstrom": [0.0, 0.43, 0.98, 1.43, 1.96, 2.48, 3.07], "uncorrected_energy_eV": [0.0, 0.16, 0.94, 2.28, 3.63, 3.4, 3.33], "lengths_angstrom": {"C13–H281": [1.1, 1.1, 1.11, 1.25, 1.75, 2.19, 2.51], "C14–Si25": [1.86, 1.86, 1.87, 1.91, 1.97, 2.14, 2.29], "C14–H281": [3.27, 2.94, 2.41, 1.93, 1.37, 1.13, 1.11], "Si25–H281": [2.46, 2.29, 1.99, 1.76, 1.69, 1.78, 1.85]}}}, "hydrogen's_vibrations_in_r²SCAN": {"moving_atoms_with_all_others_held": ["H281"], "harmonic_modes_per_cm": {"start": [904, 915, 2903], "top": ["1158i", 943, 1545], "end": [644, 1200, 2717]}, "zero_point_energy_to_add_eV": {"barrier": {"H": -0.139, "D": -0.098}, "reverse_barrier": {"H": -0.128, "D": -0.091}, "reaction_energy": {"H": -0.01, "D": -0.007}}}, "rates": {"about": "Estimates as (kT/h) exp(−barrier/kT), with any zero-point term above, and with no entropy or tunnelling. They are for atoms that already lie as at that end, so the supply of a reactant isn't in them. A barrier under 0.15 eV has none, nor has a path with no top between its ends, or an end that is held or that lies over a dip. The isotope ratio is from the harmonic partition functions of the modes above. An error of 0.1 eV is a factor of 18 at 125 °C, and of 6 at 400 °C.", "forward at 125 °C": {"log10_per_second": {"HSE06": -32.4, "HISS": -35.8, "r²SCAN": -31.3, "RPBE": -29.6}, "spread_in_decades": 6.2, "rate_over_that_with_D_for_every_moving_H": 3.4}, "forward at 400 °C": {"log10_per_second": {"HSE06": -13.7, "HISS": -15.7, "r²SCAN": -13.0, "RPBE": -12.0}, "spread_in_decades": 3.7, "rate_over_that_with_D_for_every_moving_H": 2.2}, "reverse at 125 °C": {"log10_per_second": {"HSE06": 10.4, "HISS": 8.8, "r²SCAN": 10.7}, "spread_in_decades": 1.9, "rate_over_that_with_D_for_every_moving_H": 3.2}, "reverse at 400 °C": {"log10_per_second": {"HSE06": 11.6, "HISS": 10.7, "r²SCAN": 11.9}, "spread_in_decades": 1.2, "rate_over_that_with_D_for_every_moving_H": 2.1}}, "electrons_in_HSE06": {"gap of 4H-SiC, eV": 3.13, "start": {"iao_charges": {"H281": 0.21, "C13": -1.0, "C14": -1.0, "Si25": 1.09}}, "top": {"iao_charges": {"H281": 0.29, "C13": -1.15, "C14": -0.99, "Si25": 1.12}, "localised orbitals over the valence edge of 4H-SiC": [{"eV": 0.31, "spin": "both", "filling": 1.0, "largest_shares": {"C13": 0.43, "H281": 0.07}}]}, "end": {"iao_charges": {"H281": 0.24, "C13": -1.18, "C14": -0.94, "Si25": 1.14}, "localised orbitals over the valence edge of 4H-SiC": [{"eV": 0.55, "spin": "both", "filling": 1.0, "largest_shares": {"C13": 0.53}}]}}, "ends_in_HSE06": {"start": [{"atom": "H281", "bonds_angstrom": {"C13": 1.098}}, {"atom": "C13", "bonds_angstrom": {"H281": 1.098, "Si17": 1.864, "Si24": 1.866, "Si25": 1.872}, "bond_angles_degrees": [107.0, 108.5, 108.8, 108.9, 110.4, 113.1]}, {"atom": "C14", "bonds_angstrom": {"H188": 1.089, "Si28": 1.856, "Si18": 1.857, "Si25": 1.859}, "bond_angles_degrees": [106.3, 107.8, 108.0, 110.8, 111.6, 112.0]}, {"atom": "Si25", "bonds_angstrom": {"C14": 1.859, "C13": 1.872, "C40": 1.892, "C9": 1.892}, "bond_angles_degrees": [106.7, 108.1, 110.0, 110.3, 110.8, 110.9]}], "end": [{"atom": "H281", "bonds_angstrom": {"C14": 1.112}}, {"atom": "C13", "bonds_angstrom": {"Si25": 1.749, "Si24": 1.808, "Si17": 1.809}, "bond_angles_degrees": [107.1, 108.9, 113.6]}, {"atom": "C14", "bonds_angstrom": {"H188": 1.105, "H281": 1.112, "Si18": 1.878, "Si28": 1.88}, "bond_angles_degrees": [86.8, 97.3, 97.8, 113.9, 120.0, 124.9]}, {"atom": "Si25", "bonds_angstrom": {"C13": 1.749, "C9": 1.859, "C40": 1.86}, "bond_angles_degrees": [112.5, 116.2, 117.9]}]}, "near_atoms_in_HSE06_angstrom": {"start": {"H281": [0.35, -1.68, -0.55], "C14": [-0.52, 1.26, 0.61], "H188": [-0.49, 1.28, -0.48], "Si25": [-0.97, -0.47, 1.14], "C13": [0.32, -1.7, 0.55], "Si18": [1.18, 1.74, 1.18], "H189": [2.38, 0.5, -0.54], "Si17": [2.01, -1.21, 1.15], "C3": [2.44, 0.51, 0.56], "O228": [-1.79, 0.06, -2.07], "C9": [-2.68, -0.95, 0.49], "Si210": [-2.78, -0.98, -1.36], "Si28": [-1.79, 2.49, 1.16], "C40": [-0.96, -0.48, 3.03], "O266": [-0.87, 2.41, -2.27], "Si24": [-0.04, -3.45, 1.09], "C33": [1.19, 1.75, 3.06], "C32": [2.03, -1.21, 3.04], "C4": [1.62, 3.46, 0.61], "C2": [3.24, -2.53, 0.56], "O235": [2.93, -2.89, -0.84], "Si22": [-3.08, -2.68, 1.13], "C43": [-1.8, 2.5, 3.05], "C6": [-1.78, -3.92, 0.49], "C15": [-1.3, 4.27, 0.63], "Si55": [-1.37, -2.2, 3.65], "C39": [-0.08, -3.44, 3.01], "O251": [-0.52, -4.04, -2.09]}, "top, those over 0.1 Å from the start": {"H281": [0.0, 0.0, 0.0], "C14": [-0.45, 1.18, 0.52], "H188": [-0.58, 1.47, -0.54], "Si25": [-1.02, -0.57, 1.22], "Si24": [-0.04, -3.37, 1.03]}, "end, those over 0.1 Å from the start": {"H281": [-0.64, 0.52, -0.16], "C14": [-0.47, 1.43, 0.46], "H188": [-0.32, 1.97, -0.49], "Si25": [-0.97, -0.71, 1.18]}}, "other_routes_in_r²SCAN": ["Its top lies 0.02 eV over the given one's.", "Its top lies 0.09 eV over the given one's."], "run_times": ["r²SCAN relaxation in our DFT code (280 atoms): 40 s on 16 vCPUs (AMD EPYC).", "r²SCAN single point with a search for lower states in our DFT code, 4 runs (280 atoms): 90 to 325 s each on 16 vCPUs (AMD EPYC, Intel Xeon).", "sketches of the reaction's routes from a model of springs: 6 s on 2 vCPUs (Intel Xeon).", "searches for saddles and their ends with a learned potential, and not DFT (280 atoms): 30 s on one shared H100.", "r²SCAN single point in our DFT code, 4 runs (280 atoms): 36 to 191 s each on 16 vCPUs (AMD EPYC, Intel Xeon).", "r²SCAN relaxation of a reaction's end in our DFT code, 8 runs (280 atoms): 66 to 207 s each on 16 vCPUs (Intel Xeon).", "r²SCAN elastic band in our DFT code, 3 runs (280 atoms): 397 to 809 s each on 16 vCPUs (AMD EPYC, Intel Xeon).", "HSE06 relaxation in our DFT code (280 atoms): 263 s on 16 vCPUs (AMD EPYC).", "HSE06 single point with a search for lower states in our DFT code (280 atoms): 31 s on one H200.", "HSE06 relaxation of a reaction's end in our DFT code, 2 runs (280 atoms): 191 to 383 s each on 16 vCPUs (AMD EPYC, Intel Xeon).", "HSE06 elastic band in our DFT code (280 atoms): 1,987 s on 32 vCPUs (Intel Xeon).", "HSE06 single point with a search for lower states in our DFT code, 3 runs (280 atoms): 540 to 855 s each on 32 vCPUs (AMD EPYC, Intel Xeon).", "HISS single point with a search for lower states in our DFT code, 3 runs (280 atoms): 570 to 1,313 s each on 32 vCPUs (AMD EPYC, Intel Xeon).", "HISS single point with a search for lower states in our DFT code (280 atoms): 70 s on one H200.", "RPBE single point with a search for lower states in our DFT code, 4 runs (280 atoms): 58 to 240 s each on 16 vCPUs (AMD EPYC, Intel Xeon).", "r²SCAN displacements of hydrogen in our DFT code, 3 runs (280 atoms): 179 to 618 s each on 16 vCPUs (AMD EPYC, Intel Xeon)."]}